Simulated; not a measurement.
{"film": "TiN", "face": "TiN(100)", "precursor": "TiBr4", "co_reactants": ["(CH3)2NNH2"], "about": "A calculated cycle of thermal atomic layer deposition (ALD), in growth on one face of the film itself, so it says nothing of nucleation on another material. Its values are calculated, and use a measurement only where they say so. The precursor and the process may never have been tried, and volatility wasn't calculated. * marks an adsorbed species, (g) a gas and (s) a solid. Formulas show which atoms are joined, and no multiple bonds.", "caveat": "In rev-vdW-DF2's tests of this slab with Cl, CO and an adatom, a finer k-mesh than the energies' moved an energy of adsorption by up to 0.03 eV (1.4%), a wider cell (where the site was the same) by 0.010 eV (0.5%), and more held layers by 0.12 eV (6.2%), where the percentages are of those energies' mean size. Its low work function can bring the program's warning of density in the vacuum, but 7.5 Å more vacuum moved the energies of NH₃, NH₂ and Br by under 0.001 eV (0.1% of their binding). Vibrations are taken on a rigid slab, so by the reduced mass the stretch of a bond to one of its N, other than H's, can be a quarter or more too low.", "series": ["Thermal ALD on TiN(100) with (CH3)2NNH2, in which the metal's precursor changes", "Thermal ALD on TiN(100) from TiBr4, in which the co-reactant changes", "Thermal ALD from TiBr4 and (CH3)2NNH2, in which the film or its face changes"], "conditions": "TiBr4 at 10 Pa for 2 s, then (CH3)2NNH2 at 100 Pa for 10 s, each followed by 5 s in vacuum.", "method": {"slab": "The slab was cut from the crystal at rev-vdW-DF2's lattice (a = 4.230 Å), and is 6.4 Å thick, with its lowest 50% of atoms held and N and Ti outermost. In rev-vdW-DF2 it had the lowest surface energy of 6 endings with the film's own formula, of 6 low-index faces that aren't polar, each in its smallest cell.", "dft": "Plane-wave PAW DFT in our DFT code. Each adsorbed fragment and each step was calculated alone on a slab about 11 to 14 Å wide. Learned potentials proposed poses and paths, and rev-vdW-DF2 gave the structures and the adsorbates' harmonic vibrations. r²SCAN+rVV10, optB88-vdW and RPBE are single points on those. optB88-vdW is close kin to rev-vdW-DF2, so their agreement shows little. RPBE has no dispersion, and can leave a molecule unbound on those structures, which acts as a false barrier to its landing, so its kinetics means little for bulky precursors.", "network": "The steps were listed by rule: the loss of each ligand, the scissions of small fragments, chosen transfers of H and of ligands, and the ways to volatile products. A step outside that list may be faster. A metal complex or silane that any of our cycles doses is taken only in the pose in which it lands, even where a step makes it on the face. Some have a form that is lower by 0.2 to about 2 eV, so such a step can be far too slow. A larger ligand breaks down only by the one or two routes that a rough search with the learned potential PET-MAD found easiest, and takes H in one order. That choice matters: for one Ru precursor, adding other cycles' carbon fragments cut the growth 7 to 600 times, and the precursor's own deposition thousands of times. On a nitride the metal can also take one NH3, or a fragment of it, which may have fewer H as ligands leave. It keeps that while its other ligands leave in one assumed order. The metal and its N then join a nitride as at a kink, bare or with one adsorbed O, or in the further run with one halogen, and nitrides can grow in every run. No N bridges two adsorbed metal atoms, and the slab's own N can be bonded to, but leaves only by way of the solid. An amine or a hydrazine gives the metal N only by breaking on the face. For crowding, species with only N, H and the metal count as a co-reactant's, whichever reactant brought their N.", "rates": "Harmonic transition-state theory, on the adsorbates' own modes less a saddle's lowest, with those under 50 cm⁻¹ raised to that, and ideal gases with their full entropy. There's no tunnelling, and equivalent paths count once. Diffusion and a molecule's landing in its adsorbed state are assumed to have no barrier. An atom joins or leaves a solid, with no barrier, as a bare adatom. On a flat face a lone one usually lies well above the solid, so the last ligand may leave more easily at a real step or island. A metal atom can also do so with one of the face's O, as at a kink, and in a further run with one halogen. Either can give etching, which may or may not be real. Where DFT's layers of a compound film's own elements, or of Al or Zn, gather into islands, atoms also pass straight between those and the solids, which can speed etching as well as growth, though a step's values are a lone adatom's. Other atoms first have to leave theirs.", "simulation": "Our own mean-field rate equations, with 15 sites a nm² and nothing fitted to measurements, ran from the clean face for up to 100 cycles. Residues can go on building up for thousands, so even a growth that isn't marked as still changing may later fall, or stop. By-products never return, one with a metal, Si or B but no C or H leaves no faster than its vapour pressure in that functional allows (where it isn't also a reactant, and the calculated solids and 100 Pa of O2 can make it up; RPBE's is often many powers of ten above the others', and can give false etching), and the face keeps its structure. In a cycle, residues stay on top and block the face, and a solid that their chemical potentials favour is only noted. The precursor was also run by itself, on the steps that all its cycles on this face share, and once more with its metal's carbides, nitrides, oxides and phosphides free to grow and one atomic layer of the film within reach. Any carbon of its own can also become graphite, with no barrier, in a third such run, and in no other. In those three its own O, and its N except on a nitride, are crowded as its other fragments are. No other solid has a surface of its own, so the model can miss the growth of an oxide that ends a real window. The cycles ended sooner only where they repeated exactly, or were very slow to integrate. Any others are marked as still changing if their deposit varied by over 5% plus 0.005 atoms a nm² in the last 30, unless they swing. A swing's mean can depend on the time steps. The metal and each calculated compound of the film's two elements can grow, with no barrier to nucleation or to mixing, though a bare metal atom reaches a compound only through its pure solid, and one atomic layer of the earlier film can react in each cycle, or in the whole of a reactant's run by itself. Many windows rest on that depth. Bare foreign adatoms that are under 1e-20 a site name no solid, unless the face also holds islands of them, or bare carbon chains.", "crowding": "A fragment's binding weakens as in DFT's layers of it, or of one with the same two or more atoms other than H, and steeply beyond the densest, which a small cell can make too sharp for a large ligand. Any other, and NH3, is raised by the layer's spreading pressure times its van der Waals footprint, and if it's volatile by at most its binding. Any attraction in DFT's layers is left out, unless single atoms gather into islands. A gas with a calculated vapour pressure counts as volatile above 1e-4 Pa, a sharp switch that can itself start or stop the growth. Only this cycle's own layers lend their curves, so another cycle on this face may crowd the same fragment differently. A molecule that may lie on top of the layer takes almost no room, so one that evaporates slowly can pile up past a layer. A metal complex's saddle is raised as its reactants are, and any other by the mean of its two sides. There are no hydrogen bonds between unlike species, so NH3 and H2O are hindered too much. In 5678 of our rev-vdW-DF2 calculations of a fragment or a saddle in a layer of another, made after this rule was chosen, the mean rise was 0.52 eV, and 0.80 eV by this rule, whose mean error was 0.50 eV (77% of the rises' mean size). 40% of those layers were of O, CO, Cl or F, and 75% on pure metals. A full layer can jam, since a step's products need their whole size in it, which can give a false lack of growth. Growth can be very sensitive to those sizes: making one residue 7% smaller cut one cycle's a hundredfold, and giving fragments that differ only in H their own sizes, in place of one, moved some onsets by over 200 K, in several functionals alike. The model also assumes that H crowds only H, that bare metal atoms crowd only each other, that a co-reactant's own O, N, halogen, Si, B, Al or Zn species crowd only each other (but for O beside a halide or oxide precursor), and that all the rest crowd each other. In DFT's layers those groups do crowd each other. The assumption stands in for a real layer's defects and for reactions on top of it, so the groups' amounts can add up to more than a real face holds. One further run has a single group. Where a layer was calculated in two cells, and its lone fragment binds more strongly in the wider one than in the narrower, that gain is left out, as is any smaller repulsion."}, "checks_against_measurements": ["This model missed our pass mark against published processes (70% of each outcome right, and temperatures within 50 K, better than guessing their median and 75% in order). So did an earlier version, whose cases guided its changes. It ran at its own doses, on flat faces, and is fitted to no case, but wasn't built blind to any. Growth counted, self-limited or not, at any temperature that the paper tried, unless one foreign solid stayed favoured. The figures are rev-vdW-DF2's. Its new cases are too few for a pass. Of 6 processes that grew the metal, it grew it in 3, but all of those are just old cases with one more dose. In 6 that grew an oxide or a nitride, it grew no metal, but nothing else either. For 7 precursors, its temperatures of decomposition were a mean 219 K from the published ones (42% of the absolute temperature; +162 K with its sign), or 120 K (23%; +40 K) if their carbon can become graphite, against 85 K for guessing their median. Many of the published ones are only upper bounds, and one is disputed. On the old cases, which are no test of the changes, it grew the metal in 19 of the 24 that did (RPBE in 4, and rev-vdW-DF2 in 2 if every adsorbate crowds every other), and wrongly in 3 of the 11 that didn't. It was off by 78 K (16%; +58 K) in 18 lowest reported temperatures of growth, against 47 K for guessing, and by 267 K (50%; +255 K) in 8 of decomposition, or 126 K (24%; +37 K) with graphite, against 86 K. Temperatures outside 50 to 650 °C count as those ends, and without graphite 9 of the 15 precursors didn't decompose below 650 °C. Most of the processes that grew the metal burn the ligands of Ru, Rh or Ir, and none confirms the model's growth from a chloride, or of a silicide or an aluminide.", "The model also missed our pass mark on published processes for Co, Cu, Ni, Pt, W and four nitrides, with no silicide or aluminide among them. They were listed beforehand, but the model was then changed after runs on closely related cycles, and a few weren't calculated. In rev-vdW-DF2 it grew the metal in 13 of 15 that did (7 if every adsorbate crowds every other, and 4 in RPBE), though two of those were only a Cu precursor's own decomposition. The count stayed at 13 until more of nitrogen's steps were added, which made it 14, but that came after these results had been seen, so the gain is no test. It grew the metal in just 2 of 12 more that had been set aside as poorer tests. It grew a conducting nitride in 2 of 10 that did, and only from 450 °C. Of 28 that gave an oxide, another nitride or nothing, it wrongly grew the conductor in 11 (4 with that crowding), and nothing in 14. With O₂ or O₃ as the only co-reactant, all 12 processes of Co, Cu, Ni and W really gave oxides, but it gave the metal in 7. It was off by a mean 122 K (23% of the absolute temperature; +89 K with its sign) in 11 lowest reported temperatures of growth, most of all on the nitrides, against 79 K for guessing their median. In 11 temperatures of decomposition, many only bounds and none on Cu or Ni, it was off by 264 K (51%; +264 K), or 135 K (26%; +84 K) with graphite, against 66 K. Those figures count as 650 °C the 2 that didn't grow below that, and the 7 that didn't decompose (1 with graphite).", "Against the tabulated enthalpies of 26 whole reactions of 12 precursors (halides, carbonyls and RuO₄), for each molecule of precursor, the mean absolute error was 1.57 eV (47% of the mean size) in rev-vdW-DF2, 1.59 (47%) in r²SCAN+rVV10, 1.94 (57%) in optB88-vdW and 1.76 (52%) in RPBE. Every one was too far uphill in every method, so the methods' spread doesn't show this error. VASP repeated three of them in all but RPBE, and was a further 0.05 to 0.36 eV uphill (2% to 13% of the error). In rev-vdW-DF2, 93 differences between them of over 0.3 eV (5.1 on average) were 15% off, and 95% had the right sign. So rev-vdW-DF2 missed our pass mark (0.5 eV and 15%). For 3 that burn two precursors' ligands, the mean absolute error was 5.53 eV (8.9% of the mean size) in rev-vdW-DF2, 4.46 (7.1%) in r²SCAN+rVV10, 5.67 (9.1%) in optB88-vdW and 4.88 (7.8%) in RPBE. So rev-vdW-DF2 missed our pass mark (the same).", "Against 15 barriers of small molecules on Ru, Rh, Ir and NiAl, derived from measurements (three are those of functionals that match molecular beams, one of them RPBE), the mean absolute error was 0.41 eV (46% of the mean size) in rev-vdW-DF2, 0.50 (55%) in r²SCAN+rVV10, 0.35 (39%) in optB88-vdW and 0.16 (18%) in RPBE. On average rev-vdW-DF2 put the 7 from the gas 0.56 eV (77%) too low, the 5 splittings on the surface 0.29 eV (31%) too low and the 3 recombinations 0.28 eV (22%) too high. In rev-vdW-DF2, 29 differences between them of over 0.2 eV (0.87 on average) were 58% off, and 86% had the right sign. So rev-vdW-DF2 missed our pass mark (0.2 eV and 25%, with differences under 50% off and 85% right in sign). RPBE met it. Trends between faces are barely tested. No measured case had a halogen, a precursor or a large ligand, or was on Mo or a silicide.", "Against 9 binding energies of H, O and small molecules on Ru, Rh and Ir, derived from measurements, the mean absolute error was 0.33 eV (29% of the mean size) in rev-vdW-DF2, 0.49 (43%) in r²SCAN+rVV10, 0.33 (29%) in optB88-vdW and 0.29 (25%) in RPBE. In rev-vdW-DF2, all of them were too strong. RPBE's error is mostly that of NH₃ and two alkanes, which it binds too weakly or not at all. In rev-vdW-DF2, 7 differences between them of over 0.2 eV (0.61 on average) were 25% off, and 100% had the right sign. So rev-vdW-DF2 missed our pass mark (0.2 eV and 25%, with differences under 50% off and 85% right in sign). Trends between faces are barely tested. No measured case had a halogen, a precursor or a large ligand, or was on Mo or a compound."], "this_network": {"fragments": 86, "steps": {"with a saddle": 155, "with no saddle on their lowest proposed path": 3, "with an estimated top": 15, "dropped, since a fragment of theirs falls apart by itself": 2, "left out for want of a value": 2}, "layers": 13, "left_out": ["Ti(NH2)Br4* + H* → Ti(NH2)Br3* + HBr*", "Ti(NH)Br4* + H* → Ti(NH)Br3* + HBr*"]}, "how_steps_are_given": "Each functional's list is the reaction energy and the barrier (electronic, in eV), and log10 of the rate constant per second at 200, 300 and 400 °C. All are for the bare face, and count from reactants that lie apart, so crowding changes them. A rate is the constant times each reactant's coverage, and a landing's is for one site at its dose's pressure. The bonds and the prefactor are rev-vdW-DF2's, and the prefactor goes with the electronic barrier at 300 °C. The lists of fastest steps rank only scissions, chosen transfers and desorption, and not additions or most other reverse steps, which may be faster.", "cycle": {"simulation": "rev-vdW-DF2's at 425 °C", "outcome": "self-limited growth", "its last cycle's balance for each Ti atom, to two figures, without traces but with side reactions, which an endless supply of gas can make huge": "5.2 TiBr4(g) + 7.7e+06 (CH3)2NNH2(g) → TiN(s) + 4.2 TiBr3(g) + 52000 HN(CH3)2(g) + 7.7e+06 CH3NCH2(g) + 0.11 N2H4(g) + 440 NHNH(g) + 2400 H2(g) + 18000 N2(g) + 8.2 HBr(g) + 7.7e+06 NH3(g)", "route": "One closed route along that cycle's net flows, for one unit of TiN. Others run beside it, so its net reaction needn't be the balance.", "net": {"reaction": "TiBr4(g) + 11/6 (CH3)2NNH2(g) → TiN(s) + 11/6 CH3NCH2(g) + 1/6 N2(g) + 4 HBr(g) + 1/2 NH3(g)", "electronic energy, and free energy at 200, 300 and 400 °C with each gas at 1 bar, in eV": {"rev-vdW-DF2": [1.67, -1.41, -1.92, -2.43], "r²SCAN+rVV10": [1.95, -1.13, -1.64, -2.15], "optB88-vdW": [1.72, -1.35, -1.86, -2.37], "RPBE": [1.71, -1.37, -1.88, -2.39]}, "agreement": "The functionals agree on the sign at 300 °C, where they differ by up to 0.28 eV, or 15% of its mean size."}, "doses": [{"dose": "TiBr4", "sum": "TiBr4(g) → TiBr4*", "steps": [{"step": "TiBr4(g) → TiBr4*", "rev-vdW-DF2": [-3.78, 0.0, 3.6, 3.6, 3.5], "r²SCAN+rVV10": [-4.34, 0.0, 3.6, 3.6, 3.5], "optB88-vdW": [-3.94, 0.0, 3.6, 3.6, 3.5], "RPBE": [-1.94, 0.0, 3.6, 3.6, 3.5]}]}, {"dose": "(CH3)2NNH2", "sum": "TiBr4* + 11/6 (CH3)2NNH2(g) → TiN(s) + 11/6 CH3NCH2(g) + 1/6 N2(g) + 4 HBr(g) + 1/2 NH3(g)", "steps": [{"step": "(CH3)2NNH2(g) → (CH3)2NNH2*", "times": "11/6", "rev-vdW-DF2": [-1.15, 0.0, 5.0, 5.0, 4.9], "r²SCAN+rVV10": [-1.3, 0.0, 5.0, 5.0, 4.9], "optB88-vdW": [-1.26, 0.0, 5.0, 5.0, 4.9], "RPBE": [-0.02, 0.0, -0.4, -0.2, 0.0]}, {"step": "TiBr4* → TiBr3* + Br*", "rev-vdW-DF2": [0.78, 0.98, 2.6, 4.5, 5.7], "r²SCAN+rVV10": [0.65, 1.04, 2.0, 3.9, 5.3], "optB88-vdW": [0.74, 0.96, 2.9, 4.7, 5.9], "RPBE": [0.48, 0.89, 3.6, 5.3, 6.4], "bonds_at_the_saddle": "Ti–Br 4.06 Å", "log10_prefactor": 13.1}, {"step": "(CH3)2NNH2* → CH3N(CH3)NH* + H*", "times": "11/6", "rev-vdW-DF2": [0.29, 0.7, 6.5, 7.5, 8.2], "r²SCAN+rVV10": [0.08, 0.67, 6.8, 7.8, 8.5], "optB88-vdW": [0.17, 0.72, 6.2, 7.3, 8.0], "RPBE": [0.23, 0.75, 5.8, 7.0, 7.8], "bonds_at_the_saddle": "N–H 1.47 Å", "log10_prefactor": 13.6}, {"step": "CH3N(CH3)NH* → N(CH3)2* + NH*", "times": "11/6", "rev-vdW-DF2": [-0.4, 0.96, 4.0, 5.7, 6.9], "r²SCAN+rVV10": [-0.61, 0.93, 4.3, 5.9, 7.1], "optB88-vdW": [-0.56, 0.87, 4.9, 6.4, 7.5], "RPBE": [-0.79, 0.92, 4.4, 6.0, 7.1], "bonds_at_the_saddle": "N–N 1.99 Å", "log10_prefactor": 14.1}, {"step": "N(CH3)2* → CH3NCH2* + H*", "times": "11/6", "rev-vdW-DF2": [1.05, 1.05, 2.9, 4.5, 5.7], "r²SCAN+rVV10": [1.1, 1.1, 2.2, 3.9, 5.2], "optB88-vdW": [1.01, 1.01, 3.1, 4.7, 5.8], "RPBE": [1.11, 1.14, 1.1, 3.1, 4.4], "bonds_at_the_saddle": "C–H 2.22 Å", "log10_prefactor": 13.7}, {"step": "CH3NCH2* → CH3NCH2(g)", "times": "11/6", "rev-vdW-DF2": [1.04, 1.04, 6.4, 8.1, 9.3], "r²SCAN+rVV10": [1.16, 1.16, 5.1, 7.0, 8.4], "optB88-vdW": [1.13, 1.13, 5.5, 7.3, 8.7], "RPBE": [0.27, 0.27, 13.0, 13.1, 13.1], "log10_prefactor": 17.3}, {"step": "2 NH* → NH2* + N*", "times": "1/2", "rev-vdW-DF2": [0.26, 1.02, 1.9, 3.6, 4.9], "r²SCAN+rVV10": [0.46, 1.25, -0.5, 1.6, 3.2], "optB88-vdW": [0.47, 1.26, -0.6, 1.5, 3.1], "RPBE": [0.64, 1.52, -3.4, -0.7, 1.2], "bonds_at_the_saddle": "N–H 1.25 Å, N–H 1.39 Å", "log10_prefactor": 12.6}, {"step": "NH2* + NH* → NH3* + N*", "times": "1/2", "rev-vdW-DF2": [0.68, 0.83, 3.1, 4.5, 5.5], "r²SCAN+rVV10": [0.97, 1.08, 0.4, 2.3, 3.6], "optB88-vdW": [0.91, 1.07, 0.5, 2.4, 3.7], "RPBE": [1.06, 1.3, -1.9, 0.4, 2.0], "bonds_at_the_saddle": "N–H 1.23 Å, N–H 1.40 Å", "log10_prefactor": 11.8}, {"step": "TiBr3* + N* → TiNBr3*", "rev-vdW-DF2": [-2.46, 0.01, 11.9, 11.9, 12.0], "r²SCAN+rVV10": [-2.64, 0.08, 11.2, 11.4, 11.5], "optB88-vdW": [-2.58, 0.02, 11.8, 11.8, 11.9], "RPBE": [-2.46, 0.12, 10.8, 11.0, 11.2], "bonds_at_the_saddle": "Ti–N 2.89 Å", "log10_prefactor": 12.0}, {"step": "TiNBr3* → TiNBr2* + Br*", "rev-vdW-DF2": [0.21, 0.47, 7.6, 8.5, 9.1], "r²SCAN+rVV10": [0.21, 0.52, 7.1, 8.1, 8.7], "optB88-vdW": [0.19, 0.47, 7.7, 8.6, 9.2], "RPBE": [-0.06, 0.42, 8.2, 9.0, 9.5], "bonds_at_the_saddle": "Ti–Br 3.92 Å", "log10_prefactor": 12.7}, {"step": "TiNBr2* → TiNBr* + Br*", "rev-vdW-DF2": [1.13, 1.33, -1.4, 1.1, 2.8], "r²SCAN+rVV10": [0.99, 1.33, -1.4, 1.1, 2.8], "optB88-vdW": [1.08, 1.31, -1.2, 1.3, 3.0], "RPBE": [0.94, 1.29, -1.0, 1.4, 3.1], "bonds_at_the_saddle": "Ti–Br 4.27 Å", "log10_prefactor": 12.8}, {"step": "TiNBr* → TiN* + Br*", "rev-vdW-DF2": [1.02, 1.04, 1.2, 3.2, 4.5], "r²SCAN+rVV10": [1.19, 1.23, -0.8, 1.5, 3.1], "optB88-vdW": [1.01, 1.03, 1.3, 3.2, 4.6], "RPBE": [1.04, 1.11, 0.5, 2.5, 4.0], "bonds_at_the_saddle": "Ti–Br 4.10 Å", "log10_prefactor": 12.3}, {"step": "TiN* → TiN(s), as at a kink, with no saddle by assumption", "reaction_energy_eV": {"rev-vdW-DF2": -4.02, "r²SCAN+rVV10": -4.18, "optB88-vdW": -3.94, "RPBE": -3.71}}, {"step": "NH3* → NH3(g)", "times": "1/2", "rev-vdW-DF2": [0.86, 0.86, 7.0, 8.4, 9.3], "r²SCAN+rVV10": [0.93, 0.93, 6.2, 7.7, 8.8], "optB88-vdW": [0.89, 0.89, 6.7, 8.1, 9.1], "RPBE": [0.37, 0.37, 12.2, 12.7, 13.0], "log10_prefactor": 15.9}, {"step": "2 NH* → NHNH*", "times": "1/6", "rev-vdW-DF2": [-0.05, 1.56, -3.5, -0.6, 1.4], "r²SCAN+rVV10": [0.27, 1.83, -6.4, -3.0, -0.6], "optB88-vdW": [0.16, 1.64, -4.3, -1.3, 0.8], "RPBE": [0.38, 1.87, -6.8, -3.3, -0.9], "bonds_at_the_saddle": "N–N 2.02 Å", "log10_prefactor": 13.1}, {"step": "NHNH* → NHN* + H*", "times": "1/6", "rev-vdW-DF2": [0.93, 1.52, -1.9, 0.7, 2.5], "r²SCAN+rVV10": [0.83, 1.52, -2.0, 0.6, 2.5], "optB88-vdW": [0.84, 1.57, -2.5, 0.2, 2.1], "RPBE": [0.88, 1.58, -2.6, 0.1, 2.0], "bonds_at_the_saddle": "N–H 1.36 Å", "log10_prefactor": 14.0}, {"step": "NHN* → N2* + H*", "times": "1/6", "rev-vdW-DF2": [-0.43, 0.59, 8.0, 9.0, 9.7], "r²SCAN+rVV10": [-0.47, 0.68, 7.0, 8.1, 9.0], "optB88-vdW": [-0.49, 0.61, 7.8, 8.8, 9.5], "RPBE": [-0.68, 0.45, 9.4, 10.2, 10.7], "bonds_at_the_saddle": "N–H 1.10 Å", "log10_prefactor": 14.1}, {"step": "N2* → N2(g)", "times": "1/6", "rev-vdW-DF2": [0.47, 0.47, 10.4, 11.2, 11.6], "r²SCAN+rVV10": [0.54, 0.54, 9.7, 10.6, 11.1], "optB88-vdW": [0.52, 0.52, 9.9, 10.7, 11.3], "RPBE": [0.09, 0.09, 13.0, 13.1, 13.1], "log10_prefactor": 15.3}, {"step": "Br* + H* → HBr(g)", "times": "4", "note": "No minimum was found for HBr*, whose pieces stand for it.", "rev-vdW-DF2": [1.55, 1.55, -1.3, 1.5, 3.5], "r²SCAN+rVV10": [1.98, 1.98, -5.8, -2.2, 0.3], "optB88-vdW": [1.74, 1.74, -3.3, -0.1, 2.1], "RPBE": [1.2, 1.2, 2.5, 4.6, 6.1], "log10_prefactor": 15.2}]}]}, "competing_reactions": {"fastest_steps_of_each_reactant_and_ligand": {"TiBr4*": [{"step": "TiBr4* → TiBr3* + Br*", "values": "as above"}, {"step": "TiBr4* + H* → TiBr3* + Br* + H*", "note": "Its top isn't a converged saddle, but is held where a learned potential's was. No minimum was found for HBr*, whose pieces stand for it.", "rev-vdW-DF2": [0.78, 1.9, -6.4, -2.9, -0.4], "r²SCAN+rVV10": [0.65, 2.09, -8.5, -4.6, -1.8], "optB88-vdW": [0.74, 2.0, -7.5, -3.7, -1.1], "RPBE": [0.48, 1.84, -5.8, -2.4, 0.1], "log10_prefactor": 13.8}, {"step": "TiBr4* → TiBr4(g)", "rev-vdW-DF2": [3.78, 3.78, -21.5, -14.6, -9.8], "r²SCAN+rVV10": [4.34, 4.34, -27.4, -19.5, -14.0], "optB88-vdW": [3.94, 3.94, -23.1, -16.0, -11.0], "RPBE": [1.94, 1.94, -1.8, 1.6, 4.0], "log10_prefactor": 18.7}], "(CH3)2NNH2*": [{"step": "(CH3)2NNH2* → N(CH3)2* + NH2*", "rev-vdW-DF2": [-1.31, 0.41, 9.6, 10.3, 10.7], "r²SCAN+rVV10": [-1.6, 0.46, 9.1, 9.8, 10.3], "optB88-vdW": [-1.46, 0.35, 10.2, 10.7, 11.1], "RPBE": [-1.65, 0.43, 9.4, 10.1, 10.5], "bonds_at_the_saddle": "N–N 1.82 Å", "log10_prefactor": 13.8}, {"step": "(CH3)2NNH2* → (CH3)2NNH2(g)", "rev-vdW-DF2": [1.15, 1.15, 6.5, 8.4, 9.7], "r²SCAN+rVV10": [1.3, 1.3, 4.9, 7.1, 8.6], "optB88-vdW": [1.26, 1.26, 5.3, 7.4, 8.9], "RPBE": [0.02, 0.02, 13.0, 13.1, 13.1], "log10_prefactor": 18.5}, {"step": "(CH3)2NNH2* → CH3N(CH3)NH* + H*", "values": "as above"}]}, "the_precursor_alone": {"about": "One dose and purge of the precursor on the clean face at 400 °C, in rev-vdW-DF2's simulation.", "gases_given_off_less_taken_up_per_nm2": {"TiBr4(g)": -2.3, "TiBr3(g)": 0.064}, "left_on_each_nm2": {"TiBr4*": 2.2, "Br*": 0.064}, "one_of_its_routes": "TiBr4(g) → TiBr4*", "steps": [{"step": "TiBr4(g) → TiBr4*", "values": "as above"}]}, "by_thermodynamics": {"about": "Each reactant's most favourable overall reaction by itself or with the film, whatever its rate, among the calculated solids and this network's gases, by rev-vdW-DF2's free energy at 300 °C.", "TiBr4": "none", "(CH3)2NNH2": {"reaction": "(CH3)2NNH2(g) → N2(g) + 2 CH4(g)", "electronic energy, and free energy at 200, 300 and 400 °C with each gas at 1 bar, in eV": {"rev-vdW-DF2": [-1.71, -3.26, -3.54, -3.81], "r²SCAN+rVV10": [-1.76, -3.32, -3.59, -3.87], "optB88-vdW": [-1.83, -3.38, -3.66, -3.94], "RPBE": [-2.3, -3.86, -4.13, -4.41]}, "agreement": "The functionals agree on the sign at 300 °C, where they differ by up to 0.59 eV, or 16% of its mean size."}}, "decomposition_in_the_gas": {"method": "Single points in Gaussian bases in our DFT code, on PBE0-D3(BJ) structures, for the single steps that a search with the learned potential OrbMol-v2 found likeliest. Saddles have transition-state theory's rates, and bonds that break without one a ceiling, from rejoining at every collision. The rates are for 10 Pa of the vapour in 100 Pa of N2, and are forward ones alone, so less is lost where the products rejoin. Surfaces, chains and routes of several steps aren't counted, and can be far faster. Against 5 measured rates of silanes' and aluminium alkyls' eliminations at high pressure, the rates were off by a mean factor of 18.1 in ωB97M-V, 19.8 in PBE0-D3(BJ) and 86.0 in r²SCAN-D4. As free-energy barriers, in ωB97M-V, 8 differences between them of over 0.2 eV (0.68 on average) were 29% off, and 100% had the right sign. So ωB97M-V missed our pass mark (tenfold, with differences under 50% off and 85% right in sign). No transition metal's rate was checked, nor the slowing at low pressure. These rates aren't in the simulation.", "TiBr4": {"fastest_at_400_°C": "TiBr4 → TiBr3 + Br", "doubts": ["Some of these results are doubtful; see the notes after them."], "log10 of a ceiling on the calculated channels' forward rate per second at 200, 300 and 400 °C": {"ωB97M-V": [-13.8, -9.1, -5.9], "PBE0-D3(BJ)": [-16.9, -11.6, -7.9], "r²SCAN-D4": [-20.5, -14.4, -10.3], "ωB97M(2)": [-18.9, -13.2, -9.3], "CCSD(T)": [-18.2, -12.6, -8.8]}, "notes_on_the_results": {"doubts": ["ωB97M-V's energy of TiBr4 → TiBr3 + Br is 44 kJ/mol below CCSD(T)'s 334 (both electronic), so the main value is unsure."]}}, "(CH3)2NNH2": {"fastest_at_400_°C": "(CH3)2NNH2 → N(CH3)2 + NH2", "log10 of a ceiling on the calculated channels' forward rate per second at 200, 300 and 400 °C": {"ωB97M-V": [-9.6, -4.9, -1.7], "PBE0-D3(BJ)": [-8.5, -4.0, -1.1], "r²SCAN-D4": [-6.3, -2.5, 0.1], "ωB97M(2)": [-10.2, -5.3, -2.0], "CCSD(T)": [-9.4, -4.7, -1.6]}}}}, "simulated_growth": {"about": "Simulated every 25 °C. Growth is the metal's atoms a nm² in the last cycle, and counts from 0.15. It's unlimited, as in chemical vapour deposition, if it's over 30 or if a dose of the precursor by itself still deposits over a quarter as much after 200 to 1,900 s of it, on the shared steps, which lack any traps or routes that this cycle's add. That deposit may then still be changing, by tenfold or more. What one reactant deposits otherwise is named at about that share, and etching is a net loss of the metal. Such rates assume an endless supply of gas. Self-limited growth needn't be saturated, since the cycle may clear the residues that stop a reactant by itself. A window is where growth is self-limited, the metal's share of the deposit is within 9 at.% of the film's, the precursor doesn't go on depositing with its residues, and no foreign solid is named. One is named only if it's favoured at the end of every dose (in unlimited growth, of the precursor's), among the elements and the incomplete set of compounds, nearly all binary, that were calculated. The face also has to hold over one atom a nm² of each of its foreign elements, even if only in whole ligands, so a solid may be favoured within a window too. Of several, the one that gains most for each of its atoms is named, though another may be more stable. All four functionals put every checked deposition from a halide, a carbonyl or RuO4 too far uphill, by about half of its enthalpy's mean size, so a lack of growth, or etching, may be false even where they agree.", "doubt": "On a nitride the model has only some of the states through which a real cycle may run, and the metal has to lose its halogens and organic ligands before it joins the film. That can decide the outcome, so a lack of growth may be false. Whether the film grows up to 400 °C in rev-vdW-DF2 is reversed if a metal atom can join or leave the film with one halogen, as at a kink.", "rev-vdW-DF2": {"outcomes": {"50 to 400 °C": "no growth of TiN", "425 to 575 °C": "self-limited growth", "600 to 650 °C": "no growth of TiN"}, "°C": [100, 150, 200, 250, 300, 350, 400], "Ti in a cycle": [0, 0, 0, 0, 0, 0, 0.031], "N in a cycle": [0, 0, 0, 0, 0, 0, 0.031], "Ti from the precursor alone": [0, 0, 0, 0, 0, 0, 0], "at_400_°C_where_the_cycles_give_no_growth": {"left_on_each_nm2": {"TiNBr3*": 1.1, "TiNBr2*": 0.63, "Ti(NH)Br3*": 0.58, "Br*": 0.09}, "most_limiting_step": "Br* + H* → HBr(g), in the dose and purge of (CH3)2NNH2. Its barrier on the bare face is 1.55 eV. Made ten times faster both ways, it raises the growth a few cycles later from 0.031 to 0.17, the most of 45 tried that pile up no residue. Over the last 20 of 200 more cycles the mean growth is 0.17 with that haste, and 0.031 without."}}, "r²SCAN+rVV10": {"outcomes": {"50 to 475 °C": "no growth of TiN", "500 to 575 °C": "self-limited growth", "600 to 650 °C": "no growth of TiN"}, "°C": [100, 150, 200, 250, 300, 350, 400], "Ti in a cycle": [0, 0, 0, 0, 0, 0, 0], "N in a cycle": [0, 0, 0, 0, 0, 0, 0], "Ti from the precursor alone": [0, 0, 0, 0, 0, 0, 0], "at_400_°C_where_the_cycles_give_no_growth": {"left_on_each_nm2": {"TiNBr3*": 2.2, "TiNBr2*": 0.16, "Br*": 0.087}, "most_limiting_step": "TiNBr* → TiN* + Br*, in the dose and purge of (CH3)2NNH2. Its barrier on the bare face is 1.23 eV. Made ten times faster both ways, it raises the growth a few cycles later from 9.8e-05 to 0.00096, the most of 46 tried that pile up no residue. Over the last 20 of 200 more cycles the mean growth is 0.00096 with that haste, and 9.8e-05 without."}}, "optB88-vdW": {"outcomes": {"50 to 425 °C": "no growth of TiN", "450 to 575 °C": "self-limited growth", "600 to 650 °C": "no growth of TiN"}, "°C": [100, 150, 200, 250, 300, 350, 400], "Ti in a cycle": [0, 0, 0, 0, 0, 0, 0.018], "N in a cycle": [0, 0, 0, 0, 0, 0, 0.018], "Ti from the precursor alone": [0, 0, 0, 0, 0, 0, 0], "at_400_°C_where_the_cycles_give_no_growth": {"left_on_each_nm2": {"TiNBr3*": 1.7, "TiNBr2*": 0.63, "Br*": 0.15}, "most_limiting_step": "TiNBr* → TiN* + Br*, in the dose and purge of (CH3)2NNH2. Its barrier on the bare face is 1.03 eV. Made ten times faster both ways, it raises the growth a few cycles later from 0.018 to 0.1, the most of 47 tried that pile up no residue. Over the last 20 of 200 more cycles the mean growth is 0.1 with that haste, and 0.018 without."}}, "RPBE": {"outcomes": {"50 to 650 °C": "no growth of TiN"}, "°C": [100, 150, 200, 250, 300, 350, 400], "Ti in a cycle": [0, 0, 0, 0, 0, 0, 0], "N in a cycle": [0, 0, 0, 0, 0, 0, 0], "Ti from the precursor alone": [0, 0, 0, 0, 0, 0, 0], "at_400_°C_where_the_cycles_give_no_growth": {"left_on_each_nm2": {"Br*": 4.2}}}, "rev-vdW-DF2, if every adsorbate crowds every other": {"50 to 400 °C": "no growth of TiN", "425 to 575 °C": "self-limited growth", "600 to 650 °C": "no growth of TiN"}, "rev-vdW-DF2, if a metal atom can join or leave the film with one halogen, as at a kink": {"50 to 300 °C": "no growth of TiN", "325 to 575 °C": "self-limited growth", "600 to 650 °C": "no growth of TiN"}}, "one_simulated_cycle": {"about": "Cycle 7 of rev-vdW-DF2's simulation at 425 °C, on each nm². Only the largest amounts are given.", "doses": [{"dose": "TiBr4", "gases_given_off_less_taken_up": {"TiBr4(g)": -1.2, "TiBr3(g)": 0.98, "HBr(g)": 0.36}, "left_after_its_purge": {"TiNBr3*": 2.0, "TiBr4*": 0.25, "Br*": 0.11}, "change_in_solids": {}}, {"dose": "(CH3)2NNH2", "gases_given_off_less_taken_up": {"(CH3)2NNH2(g)": -1800000, "NH3(g)": 1800000, "CH3NCH2(g)": 1800000, "HN(CH3)2(g)": 12000, "N2(g)": 4100, "H2(g)": 540, "NHNH(g)": 100}, "left_after_its_purge": {"TiNBr3*": 1.0, "TiNBr2*": 0.68, "Ti(NH)Br3*": 0.36, "Br*": 0.14}, "change_in_solids": {"TiN(s)": 0.23}}]}, "simulated_window_up_to_400_°C": {"rev-vdW-DF2": "none", "r²SCAN+rVV10": "none", "optB88-vdW": "none", "RPBE": "none", "agreement": "No functional has one.", "rev-vdW-DF2, if every adsorbate crowds every other": "none", "rev-vdW-DF2, if the steps whose tops weren't found have no barrier": "none", "rev-vdW-DF2, if a metal atom can join or leave the film with one halogen, as at a kink": "325 to 400 °C"}}